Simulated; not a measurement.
{"formula": "ZrSe2", "space_group": "P-3m1", "property": "band gap under pressure", "method": {"name": "r²SCAN+rVV10, from cells of slightly less and more volume with the shape and atoms relaxed, at 0 K", "program": "dft", "known_error": "In our tests of r²SCAN on nine mostly stiff crystals without moments, the gap's dE/d ln V was on average 1.0 eV from the measured one and its dE/dP 7 meV per GPa, though a soft crystal's error per GPa can be many times that."}, "notes": ["Its molecules, chains or layers are only weakly bound to one another, so the modulus, and any slope per GPa, is rough."], "caution": "The crystal's structure or ground state is in some doubt; see the notes after the results.", "values": {"gap_slope_with_pressure_meV_per_GPa": -183, "gap_slope_with_log_volume_eV": 5.28, "least_direct_gap_slope_with_log_volume_eV": 3.68, "hydrostatic_bulk_modulus_GPa": 28.9}, "structure": {"cell": {"a": 3.788, "c": 6.183}, "sites": [["Zr", "1a", 0, 0, 0], ["Se", "2d", "1/3", "2/3", 0.2537]], "relaxed_in": "r²SCAN+rVV10", "starting_structure": "a calculated one from the Materials Project"}, "ground_state": {"method": "r²SCAN+rVV10", "program": "dft", "energy_above_hull_meV_per_atom": 0, "band_gap_eV": 0.59, "magnetic_order": "none"}, "notes_on_the_results": {"notes": ["With 2% less and more volume (steps of 0.02 in ln V), and the shape and atoms relaxed, the pressure changes by +0.64 and −0.51 GPa, which is a bulk modulus of 28.9 GPa. Each 1% of volume changes a by 0.15% and c by 0.69%.", "The r²SCAN+rVV10 gap changes by −111 meV when squeezed and by +100 meV when stretched, so dE/d ln V is 5.28 eV and dE/dP is −182.5 meV per GPa.", "The least direct gap changes by −79 meV when squeezed and by +68 meV when stretched, so its dE/d ln V is 3.68 eV and its dE/dP is −127.2 meV per GPa.", "The remaining notes are on the crystal's structure and ground state.", "At its size, the gap in r²SCAN+rVV10 is typically 20 to 40% too narrow, by our tests, and can be under half the real one."]}, "run_times": {"this_property": ["r²SCAN+rVV10 relaxation in a fixed cell, 5 runs (3 atoms, 576 k-points): from 20 s (1 step) to 40 s (3 steps) on 4 vCPUs, summing to 2.6 min.", "r²SCAN+rVV10 single point with band energies, 3 runs (3 atoms, 320 k-points, bands at 38 k-points): 3 to 9 s each on 4 vCPUs (AMD EPYC), summing to 21 s.", "Together these used 12 vCPU-minutes."]}}